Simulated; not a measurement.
{"formula": "C21H25NO6", "space_group": "P1", "property": "relaxed structure and formation energy", "method": {"name": "r²SCAN+rVV10", "program": "dft", "known_error": "On molecular and organic crystals with hydrogen in our tests, none with a Hubbard U, it put 14 formation energies 0.1 eV per atom below their measured enthalpies, and made volumes 5% too small, on average. Its competing phases and elements may have used any of our builds. Put on one zero, their energies agreed within 0.13 meV per atom in nine of ten, but about one magnetic run in fifty ended in another state."}, "notes": ["The hull is built from a list of measured and predicted phases of these elements, in the same method. Most of those were relaxed by a learned potential and then loosely by DFT, which in a few left the potential's cell as it was.", "The formation energy leaves out zero-point energy, which matters with so much hydrogen, and in our tests those of compounds rich in N–H bonds lay 0.06 to 0.19 eV per atom below their measured enthalpies.", "The cohesive energy is relative to free atoms, and not to free molecules.", "An organic compound can lie far above the hull and still keep, since its bonds change only over high barriers.", "The groups are judged by their atoms' distances, and leave out bonds to metals.", "A label such as C1 counts that element's sites, in the structure's order.", "The formation energy is relative to graphite, H₂ molecules, O₂ molecules and N₂ molecules.", "Our list of phases has no other structure of this formula, so none was compared.", "In a crystal of molecules, the gap in r²SCAN+rVV10 was typically 35 to 45% narrower than by G₀W₀ in our tests."], "structure": {"cell": {"a": 5.147, "b": 9.747, "c": 10.581, "alpha": 65.16, "beta": 84.31, "gamma": 80.94}, "sites": [["C", "1a", 0, 0, 0], ["C", "1a", 0.0052, 0.6117, 0.2747], ["C", "1a", 0.0286, 0.8473, 0.11], ["C", "1a", 0.1115, 0.6116, 0.6708], ["C", "1a", 0.1749, 0.2396, 0.2575], ["C", "1a", 0.2268, 0.6642, 0.289], ["C", "1a", 0.2551, 0.9617, 0.4242], ["C", "1a", 0.3783, 0.1055, 0.3351], ["C", "1a", 0.4182, 0.1784, 0.5266], ["C", "1a", 0.4265, 0.4168, 0.6508], ["C", "1a", 0.4551, 0.6628, 0.9381], ["C", "1a", 0.5067, 0.2452, 0.7118], ["C", "1a", 0.5006, 0.7816, 0.8099], ["C", "1a", 0.5831, 0.0756, 0.2331], ["C", "1a", 0.6302, 0.529, 0.9818], ["C", "1a", 0.7174, 0.2074, 0.8172], ["C", "1a", 0.7154, 0.7642, 0.7248], ["C", "1a", 0.7874, 0.037, 0.8983], ["C", "1a", 0.8455, 0.5114, 0.8972], ["C", "1a", 0.878, 0.7298, 0.1582], ["C", "1a", 0.8868, 0.6282, 0.7668], ["H", "1a", 0.0016, 0.2476, 0.323], ["H", "1a", 0.048, 0.6569, 0.5636], ["H", "1a", 0.1154, 0.2239, 0.1687], ["H", "1a", 0.1219, 0.9777, 0.505], ["H", "1a", 0.1439, 0.9339, 0.3575], ["H", "1a", 0.2736, 0.6707, 0.6727], ["H", "1a", 0.2599, 0.3464, 0.2176], ["H", "1a", 0.2834, 0.6738, 1.0028], ["H", "1a", 0.3825, 0.6165, 0.3624], ["H", "1a", 0.334, 0.191, 0.7653], ["H", "1a", 0.4075, 0.866, 0.4718], ["H", "1a", 0.3663, 0.8872, 0.7747], ["H", "1a", 0.4867, 0.0441, 0.1637], ["H", "1a", 0.5988, 0.4371, 0.0826], ["H", "1a", 0.6131, 0.9842, 0.9532], ["H", "1a", 0.641, 0.2589, 0.8897], ["H", "1a", 0.6784, 0.1768, 0.1708], ["H", "1a", 0.7337, 0.9825, 0.2888], ["H", "1a", 0.6979, 0.7295, 0.1145], ["H", "1a", 0.7901, 0.1945, 0.5707], ["H", "1a", 0.7469, 0.8562, 0.6237], ["H", "1a", 0.8597, 0.9816, 0.8278], ["H", "1a", 0.8915, 0.2607, 0.7639], ["H", "1a", 0.9418, 0.503, 0.3415], ["H", "1a", 0.9786, 0.4058, 0.9306], ["O", "1a", 0.1455, 0.0926, 0.9905], ["O", "1a", 0.1799, 0.1946, 0.551], ["O", "1a", 0.2068, 0.4521, 0.7148], ["O", "1a", 0.2432, 0.8066, 0.1908], ["O", "1a", 0.5486, 0.5091, 0.5593], ["O", "1a", 0.5362, 0.1419, 0.424], ["N", "1a", 0.598, 0.1933, 0.6038]], "relaxed_in": "r²SCAN+rVV10", "before_relaxation": {"source": "a measured one from the Crystallography Open Database", "space_group": "P1", "cell": {"a": 5.2, "b": 10.132, "c": 10.768, "alpha": 65.66, "beta": 83.87, "gamma": 79.63}, "sites": [["C", "1a", 0, 0, 0], ["C", "1a", 0.0032, 0.6291, 0.2656], ["C", "1a", 0.0261, 0.8524, 0.1073], ["C", "1a", 0.1306, 0.5955, 0.6792], ["C", "1a", 0.1867, 0.2374, 0.2696], ["C", "1a", 0.2131, 0.6768, 0.2843], ["C", "1a", 0.2486, 0.9693, 0.4285], ["C", "1a", 0.3802, 0.1027, 0.3453], ["C", "1a", 0.4231, 0.1677, 0.5367], ["C", "1a", 0.4278, 0.4024, 0.6516], ["C", "1a", 0.4718, 0.6612, 0.9344], ["C", "1a", 0.5116, 0.2376, 0.7143], ["C", "1a", 0.5255, 0.7725, 0.8118], ["C", "1a", 0.5848, 0.0704, 0.2461], ["C", "1a", 0.6371, 0.5289, 0.9771], ["C", "1a", 0.7249, 0.2018, 0.8163], ["C", "1a", 0.74, 0.7498, 0.7302], ["C", "1a", 0.7925, 0.0381, 0.8976], ["C", "1a", 0.8525, 0.5055, 0.8964], ["C", "1a", 0.8783, 0.7443, 0.1484], ["C", "1a", 0.9025, 0.616, 0.7715], ["H", "1a", 0.0402, 0.2479, 0.3318], ["H", "1a", 0.0743, 0.6353, 0.584], ["H", "1a", 0.1209, 0.2267, 0.1928], ["H", "1a", 0.124, 0.9903, 0.4953], ["H", "1a", 0.1556, 0.9454, 0.3677], ["H", "1a", 0.2706, 0.6485, 0.6823], ["H", "1a", 0.2739, 0.3244, 0.2354], ["H", "1a", 0.3224, 0.6754, 0.9891], ["H", "1a", 0.3327, 0.6218, 0.3549], ["H", "1a", 0.3574, 0.1901, 0.7649], ["H", "1a", 0.3812, 0.886, 0.4761], ["H", "1a", 0.416, 0.8648, 0.7831], ["H", "1a", 0.5003, 0.0471, 0.1821], ["H", "1a", 0.6031, 0.4529, 0.0626], ["H", "1a", 0.6325, 0.9989, 0.9464], ["H", "1a", 0.6639, 0.2502, 0.8796], ["H", "1a", 0.672, 0.1564, 0.1955], ["H", "1a", 0.7143, 0.9867, 0.2967], ["H", "1a", 0.7242, 0.7442, 0.1083], ["H", "1a", 0.7706, 0.1597, 0.5943], ["H", "1a", 0.7754, 0.8267, 0.6455], ["H", "1a", 0.8548, 0.9902, 0.834], ["H", "1a", 0.884, 0.2412, 0.7663], ["H", "1a", 0.9474, 0.5373, 0.3192], ["H", "1a", 0.9649, 0.4141, 0.9268], ["O", "1a", 0.1407, 0.0878, 0.9936], ["O", "1a", 0.1878, 0.1821, 0.5629], ["O", "1a", 0.227, 0.4415, 0.7244], ["O", "1a", 0.2337, 0.8126, 0.1903], ["O", "1a", 0.5274, 0.4875, 0.5523], ["O", "1a", 0.5392, 0.1317, 0.4352], ["N", "1a", 0.6023, 0.1827, 0.6097]]}}, "values": {"formation_energy_eV_per_atom": -0.274, "energy_above_hull_meV_per_atom": 178, "cohesive_energy_eV_per_atom": 4.84, "band_gap_eV": 3.5, "gap_is_direct": true, "least_direct_gap_eV": 3.5, "density_g_per_cm3": 1.35, "volume_Å3_per_atom": 8.97, "magnetic_order": "none", "covalent_groups_of_non_metals_per_formula_unit": {"C21H25NO6": 1}, "dimensions_of_bonding": 0, "is_polar": true, "nearest_neighbours_Å": {"H–N": 1.02, "C–H": 1.08, "C–O": 1.21, "C–C": 1.37}, "neighbours": {"C1 and C3": "1 O at 1.23 to 1.37 Å and 2 C at 1.37 to 1.51 Å", "C2, C11, C13, C15, C17, C19 and C20": "1 H at 1.08 to 1.09 Å and 2 C at 1.37 to 1.42 Å (C–C–C 106 to 121°)", "C4": "2 H at 1.09 Å (108° apart), 1 O at 1.44 Å and 1 C at 1.50 Å (O–C–C 109°)", "C5, C7 and C14": "3 H at 1.09 Å and 1 C at 1.52 Å", "C6": "1 H at 1.08 Å, 1 O at 1.35 Å and 1 C at 1.37 Å (O–C–C 111°)", "C8": "1 O at 1.48 Å and 3 C at 1.52 Å", "C9": "2 O at 1.23 and 1.34 Å and 1 N at 1.36 Å", "C10": "2 O at 1.21 and 1.33 Å (125° apart) and 1 C at 1.52 Å", "C12": "1 H at 1.09 Å, 1 N at 1.45 Å and 2 C at 1.52 Å", "C16 and C18": "2 H at 1.09 to 1.10 Å (106 to 107° apart) and 2 C at 1.51 to 1.52 Å (C–C–C 112°)", "C21": "3 C (1 at 1.39, 1 at 1.40 and 1 at 1.50 Å)", "H1, H2, H3, H4, H5, H6, H7, H8, H9, H10, H11, H12, H13, H14, H15, H16, H17, H18, H19, H21, H22, H23, H24 and H25": "1 C at 1.08 to 1.10 Å", "H20": "1 N at 1.02 Å, facing 1 O at 2.00 Å (N–H···O 166°)", "O1, O2 and O5": "1 C at 1.21 to 1.23 Å", "O3, O4 and O6": "2 C at 1.33 to 1.48 Å (107 to 120° apart)", "N": "1 H at 1.02 Å and 2 C at 1.36 and 1.45 Å (C–N–C 119°)"}, "lowest_mixture_of_other_formulas": [{"formula": "C", "share_of_atoms": 0.349}, {"formula": "H2O", "space_group": "R-3", "share_of_atoms": 0.283, "formation_energy_eV_per_atom": -1.067, "structure_is_from": "the Materials Project"}, {"formula": "CH4", "space_group": "I-43m", "share_of_atoms": 0.236, "formation_energy_eV_per_atom": -0.258, "structure_is_from": "the Materials Project"}, {"formula": "NH3·H2O", "space_group": "Pbca", "share_of_atoms": 0.132, "formation_energy_eV_per_atom": -0.675}], "energy_above_that_mixture_meV_per_atom": 178}, "measured": ["Measured at 160 K: a = 5.200 Å, b = 10.132 Å, c = 10.768 Å, α = 65.66°, β = 83.87° and γ = 79.63° (Clegg et al., Acta Crystallographica E, 2003; COD 2201781). The relaxed volume is 6.4% smaller. In the measured cell, the relaxed fractional coordinates put every atom but H within 0.30 Å of its measured place, and every H within 0.38 Å. A measured place of H is often rough, above all where it was found with X-rays, which hardly see H and put it too near the atom that it is bonded to."], "notes_on_the_results": {"notes": ["DFT reaches this structure both by itself and after a learned potential has taken the relaxation's first steps. No distortion of lower symmetry was looked for, except any that an order of spins or orbitals brings, so the crystal may be unstable against one.", "Its volume ends 6% smaller than in the measured structure from which it began. The calculation leaves out thermal and zero-point expansion.", "The strongest bonds, judged by their lengths, form separate C₂₁H₂₅O₆N groups, and the shortest contact between those is H–O at 2.00 Å. Between atoms other than H it is O–N at 2.99 Å.", "No moments survive from a start with parallel spins.", "The band gap is direct, at the zone-boundary point k = (0.5, 0.5, 0.5). Here k is in the reciprocal axes of the conventional cell."]}, "run_times": {"relaxation_and_ground_state": ["The learned potential PET-MAD, first guess at the structure, which DFT may not use (53 atoms): 40 s on 4 vCPUs (Intel Xeon).", "r²SCAN+rVV10 single point, 2 runs (53 atoms, 24 k-points, spin-polarised): 19 to 24 s each on 16 vCPUs (AMD EPYC).", "r²SCAN+rVV10 relaxation, 4 runs (53 atoms): from 14 s (24 k-points, 2 steps) to 41 s (24 k-points, 14 steps) on 16 vCPUs (AMD EPYC), summing to 2.0 min.", "r²SCAN+rVV10 single point with band energies, 2 runs (53 atoms, 24 k-points): 15 s (bands at 15 k-points) and 28 s (bands at 69 k-points) on 16 vCPUs (AMD EPYC).", "Together these used 58 vCPU-minutes."]}}